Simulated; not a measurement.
{"formula": "Nd3Ga", "space_group": "Pm-3m", "property": "relaxed structure and formation energy", "method": {"name": "r²SCAN", "program": "our DFT code", "known_error": "On compounds of trivalent lanthanides with 4f in the core in our tests, it missed measured volumes by 1.5% and five formation enthalpies by 0.1 eV per atom on average. Its competing phases and elements may have used one too. Put on one zero, their energies agreed within 0.13 meV per atom in nine of ten, but about one magnetic run in fifty ended in another state."}, "notes": ["A learned potential took the relaxation's first steps, and DFT finished it. No distortion of lower symmetry was looked for, except any that an order of spins or orbitals brings, so the crystal may be unstable against one.", "The hull is built from a list of measured and predicted phases of these elements, in the same method. Most of those were relaxed by a learned potential and then loosely by DFT, which in a few left the potential's cell as it was.", "The states at the Fermi level are averaged over about 0.1 eV.", "The formation energy is relative to double hcp Nd and α-Ga.", "A real form can lie above another if it is made at high pressure or temperature. DFT can also misrank two forms, as r²SCAN puts rutile above anatase, and hcp Co above bcc.", "Nd is calculated as trivalent, with its 4f electrons held in the core, so their moment and levels are left out. Its PAW file is pslibrary's, regenerated with an added f projector that was set by agreement with VASP.", "Holding 4f in the core leaves false steps in formation energy from one lanthanide to the next. The energy above the hull mostly cancels these steps. A frozen 4f shell overstates the lanthanides' contraction. In our r²SCAN tests against measured cells, insulators' volumes were typically 2% too large with Pr or Nd and 1 to 2% too small with Dy to Tm, against 0.5% too large with Y, La or Lu."], "structure": {"cell": {"a": 4.849}, "sites": [["Nd", "3c", 0, 0.5, 0.5], ["Ga", "1a", 0, 0, 0]], "relaxed_in": "r²SCAN", "before_relaxation": {"source": "a calculated one from the Materials Project", "space_group": "Pm-3m", "cell": {"a": 4.843}, "sites": [["Nd", "3c", 0, 0.5, 0.5], ["Ga", "1a", 0, 0, 0]]}}, "values": {"formation_energy_eV_per_atom": -0.289, "energy_above_hull_meV_per_atom": 73, "band_gap_eV": 0.0, "states_at_fermi_level_per_eV_per_atom": 1.3, "unenhanced_sommerfeld_coefficient_mJ_per_K2_per_mol_of_atoms": 3.06, "density_g_per_cm3": 7.32, "volume_Å3_per_atom": 28.5, "magnetic_order_without_4f_moments": "none", "list_of_orders": [{"order": "spins opposed in 1/3 of the Nd–Nd pairs at 4.85 Å", "energy_meV_per_magnetic_atom": -3.2}, {"order": "no moments", "energy_meV_per_magnetic_atom": 0}], "dimensions_of_bonding": 3, "is_polar": false, "nearest_neighbours_Å": {"Nd–Ga": 3.43, "Nd–Nd": 3.43}, "neighbours": {"Nd": "8 Nd at 3.43 Å and 4 Ga at 3.43 Å [cuboctahedron]", "Ga": "12 Nd at 3.43 Å [cuboctahedron]"}, "lowest_mixture_of_other_formulas": [{"formula": "Nd9Ga4", "space_group": "I4/m", "share_of_atoms": 0.812, "formation_energy_eV_per_atom": -0.445, "structure_is_from": "the Materials Project"}, {"formula": "Nd", "share_of_atoms": 0.188}], "energy_above_that_mixture_meV_per_atom": 73}, "notes_on_the_results": {"notes": ["Another structure of this formula, one from Alexandria in space group I-4, lies 29 meV per atom below the crystal. That structure has a formation energy of −0.318 eV per atom and 30.8 Å³ per atom, and is listed with 16 atoms in its primitive cell. On its own mesh of k-points, that structure's gap is zero in r²SCAN.", "The relaxed crystal is itself among the listed phases, one from the Materials Project, and the Materials Project or the COD lists a sample in its space group.", "No state is clearly lower than this one, of those found from six collinear starts. The list's distances and energies, per magnetic atom, are from rougher runs with fewer k-points, on the structure relaxed from parallel spins. With the two compared states relaxed and with the full k-points, the lowest of them lies 0.2 meV per magnetic atom below this state, which is too little to count. The atoms that count as magnetic here are 1/3 of the Nd."]}, "run_times": {"relaxation_and_ground_state": ["Our DFT code, r²SCAN single point, 14 runs: from 5 s (4 atoms, 432 k-points, light settings) to 26 s (8 atoms, 216 k-points, spin-polarised, light settings) on 4 vCPUs (AMD EPYC), summing to 3.0 min.", "Our DFT code, r²SCAN single point, 4 runs (8 atoms, 1,024 k-points, spin-polarised): 48 to 58 s each on 16 vCPUs (AMD EPYC), summing to 3.7 min.", "Our DFT code, r²SCAN relaxation, 2 runs (4 atoms, 4 steps): 8 s (500 k-points) and 11 s (2,048 k-points) on 4 vCPUs (AMD EPYC).", "Our DFT code, r²SCAN single point with band energies (4 atoms, 500 k-points, bands at 85 k-points): 10 s on 4 vCPUs (AMD EPYC).", "Together these used 73 vCPU-minutes."]}}